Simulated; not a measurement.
{"formula": "Ta2Ga2Al", "space_group": "C2/c", "property": "electric field gradients and quadrupole couplings", "method": {"name": "r²SCAN", "program": "dft", "known_error": "In our tests on 74 crystals, 83 quadrupole couplings of various elements lay typically 10% from the measured ones, and within 25% four times in five, though small ones can be far off."}, "notes": ["The gradients are for atoms at rest. Vzz is the tensor's principal value of largest size. A coupling is the size of eQVzz/h, for the isotope's tabulated quadrupole moment Q (Stone, IAEA, INDC(NDS)-0833, 2021).", "Spin–orbit coupling is left out, which can move the gradients at and beside Ta. In our tests it moved some heavy elements' by next to nothing, and Bi's in Bi₂Se₃ by over half."], "caution": "Some of these results are doubtful; see the notes after them.", "structure": {"cell": {"a": 9.077, "b": 5.181, "c": 6.999, "beta": 106.61}, "sites": [["Ta", "8f", 0.1639, 0.1372, 0.1389], ["Ga", "8f", 0.1248, 0.363, 0.4825], ["Al", "4e", 0, 0.7442, 0.25]], "relaxed_in": "r²SCAN", "starting_structure": "a calculated one from the Alexandria database"}, "values": {"sites": {"Ta": {"Vzz_1e21_V_per_m2": 12.4, "asymmetry": 0.43, "isotope": "181Ta", "quadrupole_coupling_size_MHz": 951, "highest_NQR_line_MHz": 200}, "Ga": {"Vzz_1e21_V_per_m2": 4.94, "asymmetry": 0.82, "isotope": "69Ga", "quadrupole_coupling_size_MHz": 20.4, "highest_NQR_line_MHz": 11.3}, "Al": {"Vzz_1e21_V_per_m2": 2.26, "asymmetry": 0.59, "Vzz_axis": "along b", "isotope": "27Al", "quadrupole_coupling_size_MHz": 8.03, "highest_NQR_line_MHz": 2.27}}}, "ground_state": {"method": "r²SCAN", "program": "dft", "energy_above_hull_meV_per_atom": 80, "magnetic_order": "none"}, "notes_on_the_results": {"notes": ["By Löwdin's projections, Al's p orbital along the axis of Vzz holds 0.67 electrons, and the two across it 0.76 each on average. These counts move charge from anions to cations, so they compare only between sites with like neighbours, and to about 0.03 electron. In our tests an imbalance of under 0.2 electron followed the gradient poorly.", "At Ta and Ga, a coarser mesh of k-points may change the gradient by up to a quarter, or by 0.04 × 10²¹ V/m² where it is small.", "Where the asymmetry is near 1, Vzz's sign and axis say little."]}, "run_times": {"this_property": ["r²SCAN single point with electric field gradients, 2 runs (10 atoms): 11 s (1,152 k-points) and 25 s (2,560 k-points) on 16 vCPUs (AMD EPYC).", "r²SCAN single point (10 atoms, 576 k-points): 11 s on 16 vCPUs (AMD EPYC).", "Together these used 13 vCPU-minutes."]}}